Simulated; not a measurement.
{"formula": "Ca3Fe2Si3O12", "space_group": "Ia-3d", "property": "effective masses", "method": {"name": "r²SCAN+U without spin–orbit coupling or phonons, as the bare bands' conductivity masses, averaged over each edge's carriers at 300 K", "program": "The DFT code and BoltzTraP2 26.3.1"}, "notes": ["The distance to the next band is the least at one k-point, among the states within 0.1 eV of the edge.", "The moments are held in their order, which a real crystal may have lost at 300 K. Another order, even of nearly the same energy, can halve or double a heavy mass.", "Values are capped at 50 mₑ. A heavier mass is only rough, and the interpolation's noise can make it far too light.", "These masses can depend strongly on the U, and with the same U two codes differed by a quarter in one of our tests. Real carriers in such a crystal may hop as small polarons, which are left out.", "The remaining notes are on the crystal's structure and ground state.", "In our tests on oxides, the gap in r²SCAN with a U missed measured ones by 0.5 eV on average, and was about as often too wide as too narrow.", "r²SCAN+U can choose the wrong magnetic order, or give one to a crystal that really has none."], "caution": "Some of these results are doubtful; see the notes after them.", "values": {"electron_mass_mₑ": "over 50", "electron_density_of_states_mass_mₑ": 16, "effective_density_of_conduction_states_at_300_K_per_cm3": 1.7e+21, "distance_to_the_next_conduction_band_of_its_spin_eV": 0.0, "hole_mass_mₑ": 10, "hole_density_of_states_mass_mₑ": 12, "effective_density_of_valence_states_at_300_K_per_cm3": 1.1e+21, "distance_to_the_next_valence_band_of_its_spin_eV": 0.0}, "structure": {"cell": {"a": 12.071}, "sites": [["Ca", "24c", 0.125, 0, 0.25], ["Fe", "16a", 0, 0, 0], ["Si", "24d", 0.375, 0, 0.25], ["O", "96h", 0.0395, 0.049, 0.6558]], "relaxed_in": "r²SCAN+U (U = 2.5 eV on Fe)", "starting_structure": "a measured one from the Crystallography Open Database"}, "ground_state": {"method": "r²SCAN+U", "program": "dft", "energy_above_hull_meV_per_atom": 0, "magnetic_order": "antiferromagnetic"}, "notes_on_the_results": {"notes": ["Electrons: 54 mₑ in all directions. Their density-of-states mass, with all bands and valleys, is 16.4 mₑ. At the edge's own wavevector, the next band of its spin lies 0.06 eV higher. Among the states within 0.1 eV of the edge, that vertical distance falls to zero.", "Four bands of one spin meet at the valence top.", "The magnetic cell is twice as large as the crystal's primitive cell. That folds the bands, so the next band can be the same one, brought from another wavevector."], "on_the_method": {"known_error": "We have no test on magnets or on bands as narrow as its electrons' and holes', whose masses depend strongly on the functional and the U, and whose real carriers often hop as small polarons."}}, "run_times": {"this_property": ["r²SCAN+U single point with band energies, 10 runs (160 atoms, 32 k-points, spin-polarised): from 3.6 min (bands at 6 k-points) to 45 min (bands at 80 k-points) on 16 vCPUs (AMD EPYC), summing to 4.4 h.", "BoltzTraP2, band interpolation and Boltzmann transport (160 atoms, 92 bands, 19 irreducible k-points): 7 s on 4 vCPUs (Intel Xeon).", "Together these used 71 vCPU-hours."]}}